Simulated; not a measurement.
{"formula": "MgFeO3", "space_group": "Pnma", "property": "plasma frequency and Fermi velocity", "method": {"name": "r²SCAN+U (U = 2.5 eV on Fe)", "program": "The DFT code and BoltzTraP2 26.3.1", "known_error": "In our tests on 28 metals, its plasma frequencies missed the measured ones by 13% in the median and were mostly too high, most of all in the magnets Fe and FeSn, at 1.7 and 2.6 times the measured."}, "notes": ["BoltzTraP2 interpolated the bands from 9386 irreducible k-points. The sums over the Fermi surface are at 300 K, without spin–orbit coupling. The plasma frequency is Drude's, unscreened. All electrons are taken to have one mean free path λ, which isn't calculated. Correlations that make electrons heavier are left out.", "These figures depend on the U, and this method can leave a real Mott insulator metallic.", "These are the figures of the magnetic order that is given, and can change much with that order.", "The remaining notes are on the crystal's structure and ground state.", "r²SCAN+U can choose the wrong magnetic order, or give one to a crystal that really has none."], "caution": "Some of these results are doubtful; see the notes after them.", "structure": {"cell": {"a": 5.208, "b": 7.312, "c": 4.979}, "sites": [["Mg", "4c", 0.0653, 0.25, 0.4817], ["Fe", "4a", 0, 0, 0], ["O", "4c", 0.4463, 0.25, 0.6266], ["O", "8d", 0.1938, 0.5661, 0.6901]], "relaxed_in": "r²SCAN+U (U = 2.5 eV on Fe)", "starting_structure": "a calculated one from the Open Quantum Materials Database"}, "values": {"plasma_frequency_eV": 2.21, "rms_fermi_velocity_1e5_m_per_s": 3.73, "resistivity_times_mean_free_path_1e-16_ohm_m2": 40.1, "lowest_plasma_frequency_eV": 2.15, "highest_plasma_frequency_eV": 2.29, "resistivity_times_mean_free_path_along_best_axis_1e-16_ohm_m2": 36.3, "resistivity_times_mean_free_path_along_worst_axis_1e-16_ohm_m2": 43.2, "spin_polarisation_of_current_percent": 100}, "ground_state": {"method": "r²SCAN+U", "program": "dft", "energy_above_hull_meV_per_atom": 129, "magnetic_order": "ferromagnetic"}, "notes_on_the_results": {"notes": ["The plasma frequency is 2.29 eV along b, 2.19 along c and 2.15 along a, with a root mean square of 2.21.", "The resistivity times λ is 36.3 × 10⁻¹⁶ Ω m² along b, 41.4 along c and 43.2 along a, with a harmonic mean of 40.1.", "The mean plasma frequency is 2.21 eV for the majority spin and 0.00 eV for the minority spin, which add in squares. In these sums the two spins have 0.13 and 0.00 states per eV and atom. With one relaxation time, the current's spin polarisation is 100%, in favour of the majority spin.", "These figures aren't quite converged: between the two densest k-meshes that were used, the lowest, the middle and the highest plasma frequency differ by 0.10, 0.04 and 0.07 eV, and their root mean square by 3%.", "The remaining notes are on the crystal's structure and ground state.", "Another structure of this formula, one from the Materials Project in space group P-1, lies 34 meV per atom below the crystal.", "The crystal comes out as a metal with its U, which suits insulators: a U favours moments, and an order of charges or orbitals that would open a gap can be missed."]}, "run_times": {"this_property": ["r²SCAN+U single point with band energies, 39 runs (20 atoms, 512 k-points, spin-polarised): from 31 s (bands at 80 k-points) to 66 s (bands at 195 k-points) on 16 vCPUs, summing to 30 min.", "BoltzTraP2, band interpolation and Boltzmann transport, 4 runs (20 atoms, 8 bands): from 3 s (80 irreducible k-points) to 11 s (1,240 irreducible k-points) on 4 vCPUs (AMD EPYC), summing to 22 s.", "BoltzTraP2, band interpolation and Boltzmann transport, 2 runs (20 atoms, 8 bands): 73 s (3,341 irreducible k-points) and 5.2 min (9,386 irreducible k-points) on 32 vCPUs (AMD EPYC).", "Together these used 11 vCPU-hours."]}}